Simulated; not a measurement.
{"formula": "Y3CuO6", "space_group": "P-1", "property": "surface energy and band edges", "of": {"face": "(1 1 0)", "termination": "O, with O at 0.63 Å and Y at 0.87 Å beneath it as cut"}, "method": {"name": "r²SCAN on a slab, with HSE06 for the band edges that are marked so", "program": "dft", "known_error": "In our tests on ten faces, ionisation energies were on average 0.4 eV off in HSE06 and 0.8 in r²SCAN, and up to 1.1 and 1.7 too low (MgO), and seven faces' affinities 0.3 and 0.4 eV off on average, and up to 0.9 and 1.2; the surface energy is untested."}, "notes": ["The band edges are the crystal's own, and leave out the face's states in the gap.", "The cut breaks 18.0 Y–O (2.27 to 2.47 Å) bonds per nm², for the two new faces together.", "The slab is bare and stoichiometric. A learned potential (PET-OMat) chose its cut and starting positions, from which r²SCAN relaxed it, with its middle held. A reconstruction may have been missed.", "The remaining notes are on the crystal's structure and ground state.", "In our tests on oxides and fluorides of Cu or Ag that is beyond divalent, the gap in r²SCAN was typically 45 to 65% narrower than HSE06's, which may itself be too wide."], "values": {"surface_energy_J_per_m2": 1.21, "ionisation_energy_eV": 5.98, "electron_affinity_eV": 4.85, "ionisation_energy_hse06_eV": 6.68, "electron_affinity_hse06_eV": 4.42, "gap_at_face_eV": 0.91, "filled_surface_states_above_valence_top_eV": 0.21, "tensile_surface_stress_averaged_over_directions_N_per_m": 2.8, "outer_atoms_move_out_from_slab_middle_A": {"O": -0.36}}, "structure": {"cell": {"a": 3.579, "b": 5.394, "c": 6.826, "alpha": 91.11, "beta": 102.29, "gamma": 91.53}, "sites": [["Y", "1a", 0, 0, 0], ["Y", "2i", 0.3908, 0.468, 0.73], ["Cu", "1b", 0, 0, 0.5], ["O", "2i", 0.1236, 0.8049, 0.302], ["O", "2i", 0.1499, 0.2904, 0.388], ["O", "2i", 0.4798, 0.7428, 0.9788]], "relaxed_in": "r²SCAN", "starting_structure": "a calculated one from the Open Quantum Materials Database", "slab": {"atoms": 60, "thickness_A": 17.3, "surface_cell": {"a": 6.55, "b": 6.83, "gamma": 84.2}}}, "ground_state": {"method": "r²SCAN", "program": "dft", "energy_above_hull_meV_per_atom": 20, "magnetic_order": "none"}, "run_times": {"this_property": ["The learned potential PET-OMat, first guess at the structure, which DFT may not use (10 atoms): 10 s on 4 vCPUs (AMD EPYC).", "The learned potential PET-OMat, screening and relaxations of candidate slabs, 3 runs (at most 128 atoms): from 50 s (1 face) to 5.1 min (14 faces) on 16 vCPUs (Intel Xeon), summing to 6.9 min.", "r²SCAN relaxation in a fixed cell, 7 runs (cell with vacuum): from 18 s (40 atoms, 9 k-points, 5 steps) to 2.2 min (60 atoms, 36 k-points, 5 steps) on 16 vCPUs (AMD EPYC), summing to 5.8 min.", "r²SCAN single point, 10 runs: from 7 s (20 atoms, 4×4×4 k-mesh) to 3.0 min (60 atoms, 81 k-points, cell with vacuum) on 16 vCPUs (AMD EPYC), summing to 9.9 min.", "r²SCAN single point, 2 runs (40 atoms, 4 k-points, cell with vacuum): 20 to 21 s each on 4 vCPUs (AMD EPYC).", "r²SCAN single point, 2 runs (10 atoms, 108 k-points): 6 to 8 s each on 4 vCPUs (Intel Xeon 6975P-C).", "r²SCAN single point (20 atoms, 810 k-points): 48 s on 16 vCPUs (AMD EPYC).", "r²SCAN single point with band energies, 2 runs (60 atoms, 12 k-points, bands at 20 k-points, cell with vacuum): 40 to 51 s each on 16 vCPUs (AMD EPYC).", "r²SCAN single point with band energies, 2 runs (10 atoms, bands at 1 k-point): 7 s (64 k-points) and 11 s (128 k-points) on 4 vCPUs (AMD EPYC).", "HSE06 single point with band energies (10 atoms, 128 k-points, bands at 1 k-point): 29 s on 16 vCPUs (AMD EPYC).", "HSE06 single point, 3 runs (40 atoms, cell with vacuum): from 36 s (4 k-points) to 2.9 min (16 k-points) on 16 vCPUs (AMD EPYC), summing to 4.1 min.", "Together these used 8.0 vCPU-hours.", "These runs were for 3 cuts of its faces together."]}}